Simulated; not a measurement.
{"formula": "Ca4Ti4O11", "space_group": "Pm", "property": "altermagnetism and spin splitting", "method": {"name": "r²SCAN+U (U = 1.4 eV on Ti)", "program": "dft", "known_error": "Its classing of a given order agreed with a second analysis for all 137 antiferromagnets in our tests, so it is as sure as the calculated order and structure."}, "notes": ["These values belong to the calculated collinear order, which may well not be the real one, and another order would have others.", "The remaining notes are on the crystal's structure and ground state.", "r²SCAN+U can choose the wrong magnetic order, or give one to a crystal that really has none."], "caution": "The crystal's structure or ground state is in some doubt; see the notes after the results.", "values": {"is_altermagnet": false, "largest_spin_moment_within_a_sphere_μB": 0.29}, "structure": {"cell": {"a": 5.385, "b": 7.642, "c": 5.487, "beta": 89.99}, "sites": [["Ca", "1a", 0, 0, 0], ["Ca", "1a", 0.4689, 0, 0.5007], ["Ca", "1b", 0.4921, 0.5, 0.4305], ["Ca", "1b", 0.9818, 0.5, 0.9171], ["Ti", "2c", 0.4949, 0.2442, 0.9673], ["Ti", "2c", 0.9814, 0.2514, 0.4686], ["O", "1a", 0.566, 0, 0.9176], ["O", "1a", 0.9024, 0, 0.4242], ["O", "1b", 0.0658, 0.5, 0.48], ["O", "2c", 0.1887, 0.2098, 0.7407], ["O", "2c", 0.2721, 0.2178, 0.2378], ["O", "2c", 0.6953, 0.2949, 0.6672], ["O", "2c", 0.7653, 0.3033, 0.1663]], "relaxed_in": "r²SCAN+U (U = 1.4 eV on Ti)", "starting_structure": "a calculated one from the Open Quantum Materials Database"}, "ground_state": {"method": "r²SCAN+U", "program": "dft", "energy_above_hull_meV_per_atom": 76, "magnetic_order": "antiferromagnetic"}, "notes_on_the_results": {"notes": ["In the calculated order, spins are parallel out to 3.73 Å, and opposed in all of the Ti1–Ti1 pairs at 3.91 Å and in all at 5.39 Å. An element's sites are numbered as they come in the structure. The real crystal's pattern can be another.", "It isn't an altermagnet, since a translation takes one spin's atoms to the other's, which makes the two spins' bands the same at every k-point. None of the orders that were searched is one.", "The remaining notes are on the crystal's structure and ground state.", "Against the structure on which the magnetic orders were first compared, the lowest one's relaxation shifts atoms by up to 0.05 Å.", "Where a spin is spread over several atoms, as here, the gap in r²SCAN+U was mostly from a tenth to nearly all of HSE06's in our tests."]}}